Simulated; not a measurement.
{"formula": "La3Mg2Rh3", "space_group": "P6_3/mcm", "property": "Bader charges", "method": {"name": "r²SCAN, with Bader's analysis of the density", "program": "our DFT code", "known_error": "In our tests on over 100 crystals, our DFT code's and VASP's mean charges of an element differed by 0.01 e in the median, and by about 0.3 e at most, in perchlorates, where our DFT code's match a calculation with all the electrons."}, "notes": ["A Bader charge is not an oxidation state: in a salt it's usually smaller, and in an alloy it also counts how the atoms share the space.", "Our own script averages the atoms' charges, and gives any maximum of the density on a bond between two like atoms of a non-metal or metalloid to those atoms.", "Electrons between the atoms, as in an electride, count as an atom's unless the density has a maximum there."], "caution": "The crystal's structure or ground state is in some doubt; see the notes after the results.", "values": {"mean_charges_e": {"La": 1.09, "Mg": 1.45, "Rh": -2.04}, "mean_basin_volumes_Å3": {"La": 24.6, "Mg": 7.1, "Rh": 30.9}, "electrons_outside_the_atoms_per_formula_unit": 0.05}, "structure": {"cell": {"a": 8.382, "c": 5.963}, "sites": [["La", "6g", 0.27, 0, 0.25], ["Mg", "4d", "1/3", "2/3", 0], ["Rh", "6g", 0.6035, 0, 0.25]], "relaxed_in": "r²SCAN", "starting_structure": "a calculated one from the Alexandria database"}, "ground_state": {"method": "r²SCAN", "program": "our DFT code", "energy_above_hull_meV_per_atom": 69, "magnetic_order": "ferromagnetic", "kind_of_order_is_decided_in_this_method": false}, "notes_on_the_results": {"notes": ["The density has maxima away from the nuclei, whose 0.05 electrons per formula unit belong to no atom.", "The remaining notes are on the crystal's structure and ground state.", "The magnetic order is undecided, since a rougher run with opposed spins, which are slight within the atomic spheres, ended near or below parallel spins and wasn't followed up. DFT often gives a metal weak moments that the real one lacks, so this one's may not be real."]}, "run_times": {"this_property": ["Our DFT code, r²SCAN single point with Bader charges, 2 runs (16 atoms, 324 k-points, spin-polarised): 68 to 72 s each on 16 vCPUs (Intel Xeon)."]}}